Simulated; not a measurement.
{"formula": "Y2GeTaN5", "space_group": "Cmc2_1", "property": "effective masses", "method": {"name": "r²SCAN without spin–orbit coupling or phonons, as the bare bands' conductivity masses, averaged over each edge's carriers at 300 K", "program": "The DFT code and BoltzTraP2 26.3.1"}, "notes": ["A carrier's mass is the harmonic mean over directions.", "The distance to the next band is the least at one k-point, among the states within 0.1 eV of the edge.", "Coordinates of k are in the reciprocal axes of the conventional cell."], "caution": "Some of these results are doubtful; see the notes after them.", "values": {"electron_mass_mₑ": 0.41, "electron_masses_by_direction_mₑ": {"along a": 0.2, "along c": 0.75, "along b": 1.1}, "electron_density_of_states_mass_mₑ": 0.53, "effective_density_of_conduction_states_at_300_K_per_cm3": 9.7e+18, "conduction_bottom_at": "zone-boundary point k = (0, 1, 0)", "distance_to_the_next_conduction_band_eV": 1.02, "hole_mass_mₑ": 0.86, "hole_masses_by_direction_mₑ": {"along c": 0.58, "along a": 0.83, "along b": 1.8}, "hole_density_of_states_mass_mₑ": 0.9, "effective_density_of_valence_states_at_300_K_per_cm3": 2.2e+19, "valence_top_at": "Γ", "distance_to_the_next_valence_band_eV": 0.08}, "structure": {"cell": {"a": 3.16, "b": 13.604, "c": 10.119}, "sites": [["Y", "4a", 0, 0.1177, 0], ["Y", "4a", 0, 0.1297, 0.4322], ["Ge", "4a", 0, 0.4918, 0.2387], ["Ta", "4a", 0, 0.2249, 0.7072], ["N", "4a", 0, 0.0587, 0.6672], ["N", "4a", 0, 0.2854, 0.0694], ["N", "4a", 0, 0.2959, 0.342], ["N", "4a", 0, 0.3705, 0.7017], ["N", "4a", 0, 0.4998, 0.4209]], "relaxed_in": "r²SCAN", "starting_structure": "a calculated one from the Alexandria database"}, "ground_state": {"method": "r²SCAN", "program": "dft", "energy_above_hull_meV_per_atom": 0, "magnetic_order": "none"}, "notes_on_the_results": {"notes": ["The gap of these bands, 0.62 eV, is well under HSE06's with spin–orbit coupling, 1.14, so a light band's mass is probably too light.", "The remaining notes are on the crystal's structure and ground state.", "At its size, the gap in r²SCAN is typically 20 to 40% too narrow, by our tests, and can be under half the real one."], "on_the_method": {"known_error": "These bands' gap is far from HSE06's, which our tests don't cover, and a light band's mass can then be off by a factor of two or more."}}, "run_times": {"this_property": ["r²SCAN single point with band energies, 6 runs (18 atoms, 120 k-points): from 15 s (bands at 54 k-points) to 26 s (bands at 320 k-points) on 16 vCPUs (AMD EPYC), summing to 2.2 min.", "BoltzTraP2, band interpolation and Boltzmann transport (18 atoms, 4 bands, 645 irreducible k-points): 30 s on 4 vCPUs (AMD EPYC).", "Together these used 37 vCPU-minutes."]}}